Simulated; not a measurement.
{"formula": "MnPd", "space_group": "P4/mmm", "property": "relaxed structure and ground state", "method": {"name": "HSEsol", "program": "dft", "in_general": "The crystal is relaxed with density functional theory in a plane-wave PAW code, using HSEsol, a hybrid of PBEsol with a quarter of exact exchange at short range, with spin. DFT starts from a learned potential's guess (PET-MAD or PET-OMat) where that lies near the starting structure, and from the starting structure too where the guess goes far. A few collinear magnetic orders are tried wherever a moment survives, and the relaxation keeps the starting symmetry unless such an order lowers it. All this is at 0 K, for perfectly ordered crystals, without zero-point energy, spin–orbit coupling, a Hubbard U or long-range dispersion forces. Here r²SCAN relaxes each crystal first and searches its magnetic orders. HSEsol then relaxes it again on a coarser k-mesh, and its energy is corrected to the usual mesh by the change that r²SCAN shows between the two. In HSE06, where we tested it, that leaves an error of about 2 meV per atom in an insulator, and up to 20 in a metal. Where both functionals give a crystal no moments and a gap of over 0.15 eV, and r²SCAN shows that the coarser mesh displaces its structure, that is corrected in the same way.", "caveats": ["In a magnetic alloy or element, HSEsol has several states of the d orbitals, and one of lower symmetry may lie below this one. In our tests in HSE06 one did in four of eight such metals, by 0.04 to 0.21 eV per atom. Opposed spins can themselves lower the symmetry and reach such a state, so the difference between the two orders may be off by as much.", "HSEsol keeps HSE06's screening length, which HSE06's authors chose partly by its agreement with 13 solids' measured band gaps."]}, "notes": ["In a magnetic alloy or element, HSEsol has several states of the d orbitals, and one of lower symmetry may lie below this one. In our tests in HSE06 one did in four of eight such metals, by 0.04 to 0.21 eV per atom. Opposed spins can themselves lower the symmetry and reach such a state, so the difference between the two orders may be off by as much.", "HSEsol began from r²SCAN's result, and ran on a coarser k-mesh. Its energy is corrected to the usual mesh by the change that r²SCAN shows between the two, which in a metal leaves it uncertain by 5 to 20 meV per atom."], "structure": {"cell": {"a": 2.879, "c": 3.555}, "sites": [["Mn", "1a", 0, 0, 0], ["Pd", "1d", 0.5, 0.5, 0.5]], "relaxed_in": "HSEsol", "starting_structure": "a calculated one from the Materials Project", "before_relaxation": {"space_group": "Pm-3m", "cell": {"a": 3.11}, "sites": [["Mn", "1a", 0, 0, 0], ["Pd", "1b", 0.5, 0.5, 0.5]]}}, "values": {"volume_Å3_per_atom": 14.73, "density_g_per_cm3": 9.1, "formation_energy_eV_per_atom": -0.728, "band_gap_eV": 0.0, "magnetic_order": "antiferromagnetic", "net_spin_moment_μB_per_formula_unit": 0.0, "largest_atomic_spin_moment_μB": 4.33}, "measured": ["Measured at an unlisted temperature: a = 2.877 Å and c = 3.585 Å (Philosophical Magazine, Serie 8 16, 1063, 1967; COD 1522067). The relaxed volume is 0.7% smaller."], "notes_on_the_results": {"notes": ["Relaxed MnPd: space group P4/mmm, 2 atoms in the primitive cell, 14.73 Å³ per atom, 9.10 g/cm³", "The crystal began in space group Pm-3m with 2 atoms in the primitive cell, and lost some of that symmetry.", "Neighbours: Mn has 8 Pd at 2.70 Å and 4 Mn at 2.88 Å [cuboctahedron]. Pd has 8 Mn at 2.70 Å and 4 Pd at 2.88 Å [cuboctahedron].", "Formation energy: −0.728 eV per atom, from antiferromagnetic δ-Mn (space group Im-3m, not its usual form) and fcc Pd (space group Fm-3m, ferromagnetic in the lowest state that our search found in HSEsol, unlike the real metal).", "Magnetism: antiferromagnetic, with no net moment. Spins are opposed in all of the Mn–Mn pairs at 2.88 Å and in none at 3.56 Å. The spins form alternating (110) layers, 2.0 Å apart. The moments within atomic spheres, whose radii are about 0.4 of each atom's shortest bond and so grow with it, are Mn ±4.33 μB. r²SCAN searched the magnetic orders from six collinear starts, and its best with opposed spins was then relaxed in HSEsol, as were parallel spins. In HSEsol it lies 167 meV per Mn below them, give or take 40 on these k-meshes. In r²SCAN itself, the best order with opposed spins lies 170 meV per Mn below parallel spins.", "r²SCAN had relaxed the crystal to 14.69 Å³ per atom.", "Band gap (HSEsol): none, so it is a metal."]}, "run_times": {"this_calculation": ["r²SCAN single point, 12 runs (spin-polarised): from 2 s (2 atoms, 500 k-points) to 59 s (8 atoms, 512 k-points, light settings) on 4 vCPUs, summing to 4.3 min.", "r²SCAN relaxation, 4 runs (spin-polarised): from 16 s (4 atoms, 640 k-points, 3 steps) to 65 s (2 atoms, 6,750 k-points, 4 steps) on 4 vCPUs (Intel Xeon), summing to 3.0 min.", "r²SCAN relaxation, 2 runs (4 atoms, spin-polarised, 4 steps): 11 s (15×15×15 k-mesh) and 22 s (3,528 k-points) on 16 vCPUs (Intel Xeon).", "HSEsol single point, 4 runs (spin-polarised): from 45 s (2 atoms, 2,048 k-points) to 2.9 min (4 atoms, 1,024 k-points) on 16 vCPUs, summing to 7.3 min.", "HSEsol relaxation, 2 runs (spin-polarised): 3.5 min (2 atoms, 2,048 k-points, 4 steps) and 14 min (4 atoms, 1,024 k-points, 5 steps) on 16 vCPUs.", "Together these used 7.3 vCPU-hours."]}}